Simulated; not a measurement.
{"subject": "InGaZnO₄ with Ge on 25% of the In sites (3.1×10²¹ cm⁻³)", "series": ["Dopants on 25% of the In sites of InGaZnO₄ (3.1×10²¹ cm⁻³)", "Ge on In in InGaZnO₄"], "host": {"name": "InGaZnO₄", "space_group": "R3m", "conventional_vectors_ang": {"a": [-1.655, 2.867, 0.0], "b": [3.311, 0.0, 0.0], "c": [0.0, 0.0, -25.765]}, "about": "Its lattice was relaxed beforehand in our DFT code, with r²SCAN. It's a crystal with its Ga and Zn in separate layers. Real IGZO has those mixed, and in transistors is mostly amorphous.", "conduction_edge_at": "Γ", "valence_edge_at": "0.33 of the way from Γ to Z"}, "cell": {"about": "One neutral dopant in a periodic cell with the undoped lattice, so the dopants form an ordered array, all of them substitutional, with no pairs, clusters or compensating defects. It doesn't show whether so much can be dissolved, or how much of it would be active in a real sample. In particular, one neutral dopant can't form a negative DX centre by taking another's electron.", "formula": "Zn4In3Ga4O16Ge", "nearest_dopants_apart_ang": 6.6, "vectors_ang": [[-3.311, 5.734, 0.0], [6.621, 0.0, 0.0], [0.0, -3.823, -8.588]]}, "structure": {"method": "r²SCAN in VASP 6.6.1 (our patched build), on a k-mesh of 4×4×4, shifted off Γ, with our own optimiser. PBEsol first relaxed 6 starts with no symmetry in a cell of 63 atoms: the dopant on its site, with its neighbours moved out or in, with a bond broken in either of two ways, and shaken. r²SCAN then relaxed the lowest few there, each with the symmetry that it nearly had, and the best once more with no symmetry and a bond stretched. The lowest, and up to three others that might be lower at this concentration, were then relaxed in this cell. A form with less symmetry is taken only if it's lower by about 0.03 eV. In r²SCAN, a dopant whose valence differs from the replaced atom's began with a moment, and unless one is given lost it, or was lower without it. A hybrid's own relaxation, which wasn't run, might trap a carrier that this leaves free.", "site": "In site, beside 6 O", "point_group": "3m", "keeps_the_site's_symmetry": true, "dopant's_move_ang": 0.0, "bonds_ang": ["O 1.980", "O 1.980", "O 1.980", "O 1.989", "O 1.989", "O 1.989"], "the_replaced_atom's_bonds_ang": ["O 2.185", "O 2.185", "O 2.185", "O 2.191", "O 2.191", "O 2.191"], "atoms_near_the_dopant_ang": ["Ge 0.000 0.000 0.000", "O 0.000 -1.709 1.001", "O 1.480 0.854 1.001", "O -1.480 0.854 1.001", "O 1.473 -0.851 -1.031", "O -1.473 -0.851 -1.031", "O 0.000 1.701 -1.031", "O 0.000 0.000 -3.192"]}, "lattice_strain": {"method": "r²SCAN in VASP 6.6.1 (our patched build): the doped cell's stress, less the undoped cell's and corrected for the plane waves' cutoff and the forces left on its atoms, over the host's stiffness. This is the strain that would free the cell, to first order, averaged over the dopant's orientations. It includes the free carriers' own effect. The bands below are at the undoped lattice, and the gap's further change is the undoped host's under this strain, in r²SCAN.", "known_error": "Against measured lattices, for 17 dopants in Si, Ge, diamond, GaAs, GaSb and two oxides, the median error in the strain over the dopants' density was 0.25 Å³, or 9%, with every sign right, which passed our check. In those oxides, Nb's in SrTiO₃ was 1% too large, and Sn's in In₂O₃ 37% too small. It has no layered host.", "mean_linear_strain_percent": -0.475, "by_axis_percent": {"across c": -0.785, "along c": 0.147}, "linear_strain_over_the_dopants'_density_ang3": -1.55, "gap's_further_change_eV": 0.039}, "bands": {"method": "Each method is a self-consistent run in VASP 6.6.1 (our patched build) on the structure above, with a Gaussian smearing of 0.08 eV and no spin–orbit coupling. Our own script unfolds its orbitals by projecting them on the host's Bloch states. A doped cell's band edge is where most of the weight of the host's edge state has gone, so the dopant's own states may lie in the gap beyond it. Where the dopant splits degenerate states, an edge or valley is the mean of those that fold onto one k-point of the cell. Changes are from the same cell with no dopant, and an edge's own shift is against the mean potential at the cores of the host's atoms beyond the dopant's neighbours. A share on an atom is that of the weight within all the atoms' spheres. Carriers count as free where over half of their orbital (or 35%, if that gives a whole number of them) lies on the host's few states nearest the edge, or nearly all on its nearest dozen, and the edge itself holds some. Two filled orbitals that share one such state evenly count as one. The plane waves reach 430 eV, with the PAW files Ga_d_GW, Ge_d_GW, In_d_GW, O_GW and Zn_GW. The undoped host's Fermi surface for that many carriers comes from fine k-meshes of its primitive cell, in the same method, at 0 K, and gives the rigid bands' values. The unfolded band's shift and slope at 2 pairs of k-points then give the values with the dopant, and those with the same carriers in a uniform background in its place. Those points lie away from the array's Bragg planes, on HSE06's surface for the nearest of 0.5, 1, 2 or 3 carriers in the cell. An ordered array also slows an orbital just by mixing in the host's states that it folds nearby, as a random alloy wouldn't. So the slope is divided by that which the same mixture of up to 14 of the nearest would have in the rigid bands. The Fermi level and the edges keep the array's repulsion between those states, except among nearly level ones, whose mean is taken. The optical mass is ne²/ε₀ωp², with ωp unscreened, so a measured plasma edge lies lower by about √ε∞. It has no enhancement by phonons. None of these functionals has the carriers' dynamical screening, which narrows a real doped crystal's gap, and only the hybrid has part of their exchange. The absorption edge is the lowest vertical transition that the carriers don't block, whether or not it's allowed, with no excitons or band tails. The band that holds no carriers is taken to shift as its edge does. The array folds host states near the conduction edge onto each other, and the dopant's self-consistent potential mixes them. The scattering potential is the root-mean-square matrix element between those that first become nearly level, about 2.69 eV from the edge and 1.12 Å⁻¹ apart, times the cell's volume. Where a second band is nearly level at the same wavevector, the mean includes the element with it too, which may be zero by symmetry. In the Born approximation the rate of scattering between them goes as its square. It isn't a mobility, and says nothing of scattering between other states. It's left out where the dopant mixes them strongly with further levels.", "known_error": "The masses missed our check against measured plasma energies: for 10 pairs of host and dopant, HSE06's median error was 32%, and the meta-GGAs' 19 to 34%. In HSE06, Mo in In₂O₃ got no mass, and counts as a miss. P in Ge was within 1%, Sn in In₂O₃ about 10% too light, C in GaAs 45% too heavy, and Nb in SrTiO₃ 65% too light. Two labs' masses for Al in ZnO themselves differ by a factor of 1.8. The rise of the absorption edge, or of the Fermi level over the valence edge, missed our check: for 10 donors in oxides and GaN, HSE06's was always above the measured one, by a median of 0.24 eV, or 82%, and the meta-GGAs' by 0.23 to 0.29 eV. It had the right order in 39 of the 41 pairs of one lab's samples that differ by over 0.05 eV. The gap's narrowing by carriers missed our check: for Si in β-Ga₂O₃ and Zn in GaAs, HSE06 gave only about 12% of that inferred from measurements, and the meta-GGAs about 5%. In our tests on F in ZnO and Al in Si, a cutoff of 620 eV with finer grids moved the meta-GGAs' change of gap, Fermi level and mass by at most 1%. For Al in 54 atoms of Si, a finer k-mesh moved HSE06's by 3%, 1% and under 1%. The array's shape matters. For 147 dopants in two shapes of cell, scaled to one concentration, r²SCAN's change of gap differed by a median of 0.012 eV (28% of it), and for one in ten by over 0.04 eV, or more than its own size. Between two shapes of cell, for 120 donors and acceptors in r²SCAN, the dopant's effect on the Fermi level differed by a median of 0.006 eV (2% of its depth), and for one in ten by over 0.04 eV (9%). Its effect on the mass differed by under 4% of the mass for nine in ten. ", "HSE06, a screened hybrid": {"k_mesh": "3×3×3, through Γ", "spin": "It was run without spin.", "outcome": "Each dopant gives 1 free electron to the host's conduction band, or 3.1×10²¹ cm⁻³.", "undoped_gap_eV": 2.996, "gap_change_eV": -0.645, "conduction_edge": {"shift_eV": -0.599, "weight_kept_percent": 92, "on_the_dopant_percent": 9.0}, "valence_edge": {"shift_eV": 0.046, "weight_kept_percent": 97, "on_the_dopant_percent": 0.0}, "free_electrons": {"with_the_dopant": {"fermi_level_above_the_conduction_edge_eV": 2.123, "fermi_level_above_the_valence_edge_eV": 4.474, "absorption_edge's_rise_eV": 1.48, "optical_mass_in_electron_masses": 0.612, "unscreened_plasma_energy_eV": 2.63}, "undoped_in_a_uniform_background": {"gap_change_eV": -0.244, "fermi_level_above_the_conduction_edge_eV": 2.116, "absorption_edge's_rise_eV": 1.874, "optical_mass_in_electron_masses": 0.607, "unscreened_plasma_energy_eV": 2.64}, "undoped_with_rigid_bands": {"fermi_level_above_the_conduction_edge_eV": 2.006, "absorption_edge's_rise_eV": 2.008, "optical_mass_in_electron_masses": 0.634, "optical_mass_by_axis": {"across c": 0.532}, "unscreened_plasma_energy_eV": 2.58, "states_at_the_fermi_level_per_eV_cm3": 3.2e+21}}, "band_at_the_fermi_surface": {"slope_over_the_undoped_band's": 1.04, "at_each_pair_of_k_points": [1.04, 1.03], "with_only_the_seven_nearest_put_down_to_the_array": 1.03, "with_the_array's_own_slowing": 1.02, "weight_kept_percent": 89, "on_the_dopant_percent": 8.5, "mostly_in_its_shell": "s", "on_the_replaced_atom_when_undoped_percent": 5.7}, "scattering_potential_for_electrons_eV_ang3": 18.0}, "r²SCAN, a meta-GGA": {"k_mesh": "6×6×6, shifted off Γ", "spin": "It was run without spin.", "outcome": "Each dopant gives 1 free electron to the host's conduction band, or 3.1×10²¹ cm⁻³.", "undoped_gap_eV": 1.748, "gap_change_eV": -0.382, "conduction_edge": {"shift_eV": -0.344, "weight_kept_percent": 93, "on_the_dopant_percent": 8.1}, "valence_edge": {"shift_eV": 0.038, "weight_kept_percent": 97, "on_the_dopant_percent": 0.0}, "free_electrons": {"with_the_dopant": {"fermi_level_above_the_conduction_edge_eV": 2.005, "fermi_level_above_the_valence_edge_eV": 3.372, "absorption_edge's_rise_eV": 1.625, "optical_mass_in_electron_masses": 0.663, "unscreened_plasma_energy_eV": 2.53}, "undoped_in_a_uniform_background": {"gap_change_eV": -0.003, "fermi_level_above_the_conduction_edge_eV": 1.997, "absorption_edge's_rise_eV": 1.996, "optical_mass_in_electron_masses": 0.653, "unscreened_plasma_energy_eV": 2.55}, "undoped_with_rigid_bands": {"fermi_level_above_the_conduction_edge_eV": 1.979, "absorption_edge's_rise_eV": 1.981, "optical_mass_in_electron_masses": 0.655, "optical_mass_by_axis": {"across c": 0.56}, "unscreened_plasma_energy_eV": 2.54, "states_at_the_fermi_level_per_eV_cm3": 3.4e+21}}, "band_at_the_fermi_surface": {"slope_over_the_undoped_band's": 0.99, "at_each_pair_of_k_points": [0.99, 0.99], "with_only_the_seven_nearest_put_down_to_the_array": 0.98, "with_the_array's_own_slowing": 0.97, "weight_kept_percent": 89, "on_the_dopant_percent": 7.9, "mostly_in_its_shell": "s", "on_the_replaced_atom_when_undoped_percent": 6.0}, "scattering_potential_for_electrons_eV_ang3": 19.0}, "TASK, a meta-GGA made for band gaps": {"k_mesh": "6×6×6, shifted off Γ", "spin": "It was run without spin.", "outcome": "Each dopant gives 1 free electron to the host's conduction band, or 3.1×10²¹ cm⁻³.", "undoped_gap_eV": 2.669, "gap_change_eV": -0.469, "conduction_edge": {"shift_eV": -0.44, "weight_kept_percent": 92, "on_the_dopant_percent": 9.3}, "valence_edge": {"shift_eV": 0.029, "weight_kept_percent": 97, "on_the_dopant_percent": 0.0}, "free_electrons": {"with_the_dopant": {"fermi_level_above_the_conduction_edge_eV": 1.92, "fermi_level_above_the_valence_edge_eV": 4.121, "absorption_edge's_rise_eV": 1.454, "optical_mass_in_electron_masses": 0.657, "unscreened_plasma_energy_eV": 2.54}, "undoped_in_a_uniform_background": {"gap_change_eV": -0.074, "fermi_level_above_the_conduction_edge_eV": 1.933, "absorption_edge's_rise_eV": 1.862, "optical_mass_in_electron_masses": 0.646, "unscreened_plasma_energy_eV": 2.56}, "undoped_with_rigid_bands": {"fermi_level_above_the_conduction_edge_eV": 1.899, "absorption_edge's_rise_eV": 1.901, "optical_mass_in_electron_masses": 0.652, "optical_mass_by_axis": {"across c": 0.548}, "unscreened_plasma_energy_eV": 2.55, "states_at_the_fermi_level_per_eV_cm3": 3.3e+21}}, "band_at_the_fermi_surface": {"slope_over_the_undoped_band's": 0.99, "at_each_pair_of_k_points": [0.99, 0.99], "with_only_the_seven_nearest_put_down_to_the_array": 0.99, "with_the_array's_own_slowing": 0.97, "weight_kept_percent": 88, "on_the_dopant_percent": 9.8, "mostly_in_its_shell": "s", "on_the_replaced_atom_when_undoped_percent": 5.8}, "scattering_potential_for_electrons_eV_ang3": 27.0}, "LAK, a meta-GGA made for gaps and bonding": {"k_mesh": "6×6×6, shifted off Γ", "spin": "It was run without spin.", "outcome": "Each dopant gives 1 free electron to the host's conduction band, or 3.1×10²¹ cm⁻³.", "undoped_gap_eV": 1.981, "gap_change_eV": -0.369, "conduction_edge": {"shift_eV": -0.331, "weight_kept_percent": 93, "on_the_dopant_percent": 8.3}, "valence_edge": {"shift_eV": 0.038, "weight_kept_percent": 97, "on_the_dopant_percent": 0.0}, "free_electrons": {"with_the_dopant": {"fermi_level_above_the_conduction_edge_eV": 1.972, "fermi_level_above_the_valence_edge_eV": 3.584, "absorption_edge's_rise_eV": 1.605, "optical_mass_in_electron_masses": 0.65, "unscreened_plasma_energy_eV": 2.55}, "undoped_in_a_uniform_background": {"gap_change_eV": 0.034, "fermi_level_above_the_conduction_edge_eV": 1.961, "absorption_edge's_rise_eV": 1.998, "optical_mass_in_electron_masses": 0.641, "unscreened_plasma_energy_eV": 2.57}, "undoped_with_rigid_bands": {"fermi_level_above_the_conduction_edge_eV": 1.952, "absorption_edge's_rise_eV": 1.954, "optical_mass_in_electron_masses": 0.642, "optical_mass_by_axis": {"across c": 0.554}, "unscreened_plasma_energy_eV": 2.57, "states_at_the_fermi_level_per_eV_cm3": 3.4e+21}}, "band_at_the_fermi_surface": {"slope_over_the_undoped_band's": 0.99, "at_each_pair_of_k_points": [0.99, 0.99], "with_only_the_seven_nearest_put_down_to_the_array": 0.99, "with_the_array's_own_slowing": 0.97, "weight_kept_percent": 90, "on_the_dopant_percent": 7.9, "mostly_in_its_shell": "s", "on_the_replaced_atom_when_undoped_percent": 5.9}, "scattering_potential_for_electrons_eV_ang3": 16.0}}, "run_times": ["PBEsol relaxation of a doped cell in VASP, 6 runs (63 atoms): 210 to 427 s each on 8 vCPUs (AMD EPYC, Intel Xeon).", "r²SCAN relaxation of a doped cell in VASP, 3 runs (63 atoms): 1,822 to 3,761 s each on 32 vCPUs (AMD EPYC).", "r²SCAN relaxation of a doped cell in VASP (28 atoms): 1,413 s on 8 vCPUs (AMD EPYC).", "r²SCAN bands of the doped cell in VASP (28 atoms): 489 s on 16 vCPUs (AMD EPYC).", "r²SCAN stress of the doped cell in VASP (28 atoms): 551 s on 16 vCPUs (AMD EPYC).", "r²SCAN stress of the undoped cell in VASP (28 atoms): 1,023 s on 16 vCPUs (AMD EPYC).", "r²SCAN bands of the undoped cell in VASP (28 atoms): 681 s on 16 vCPUs (AMD EPYC).", "r²SCAN bands of the undoped cell with carriers in a uniform background in VASP (28 atoms): 618 s on 16 vCPUs (AMD EPYC).", "TASK bands of the doped cell in VASP (28 atoms): 867 s on 16 vCPUs (AMD EPYC).", "TASK bands of the undoped cell in VASP (28 atoms): 800 s on 16 vCPUs (Intel Xeon).", "TASK bands of the undoped cell with carriers in a uniform background in VASP (28 atoms): 610 s on 16 vCPUs (AMD EPYC).", "LAK bands of the doped cell in VASP (28 atoms): 992 s on 16 vCPUs (AMD EPYC).", "LAK bands of the undoped cell in VASP (28 atoms): 643 s on 16 vCPUs (AMD EPYC).", "LAK bands of the undoped cell with carriers in a uniform background in VASP (28 atoms): 654 s on 16 vCPUs (AMD EPYC).", "HSE06 bands of the doped cell in VASP (28 atoms): 2,317 s on 32 vCPUs (Intel Xeon).", "HSE06 bands of the undoped cell in VASP (28 atoms): 2,366 s on 32 vCPUs (AMD EPYC).", "HSE06 bands of the undoped cell with carriers in a uniform background in VASP (28 atoms): 2,464 s on 32 vCPUs (AMD EPYC)."]}